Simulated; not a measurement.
{"formula": "Y6RhAs2", "space_group": "P-62m", "property": "a calculation that gave no result", "of": {"calculation": "magnetocrystalline anisotropy", "settings": {"functional": "r2SCAN", "self-consistent": false}}, "method": {"name": "magnetocrystalline anisotropy, for the crystal as relaxed in r²SCAN+rVV10", "program": "dft"}, "notes": ["The remaining notes are on the crystal's structure and ground state.", "r²SCAN+rVV10 can give a metal moments that are too large, or that the real one lacks, and can choose the wrong order."], "structure": {"cell": {"a": 7.964, "c": 4.063}, "sites": [["Y", "3f", 0.4096, 0, 0], ["Y", "3g", 0.7509, 0, 0.5], ["Rh", "1a", 0, 0, 0], ["As", "2d", "1/3", "2/3", 0.5]], "relaxed_in": "r²SCAN+rVV10", "starting_structure": "a calculated one from the Alexandria database"}, "ground_state": {"method": "r²SCAN+rVV10", "program": "dft", "energy_above_hull_meV_per_atom": 86, "magnetic_order": "ferromagnetic"}, "notes_on_the_results": {"notes": ["The anisotropy is not settled, since the spins' response to spin–orbit coupling could not be solved."]}, "run_times": {"this_calculation": ["r²SCAN single point with force-theorem magnetic anisotropy, stopped by an error (9 atoms, 225 k-points, spin-polarised): 35 s on 16 vCPUs (AMD EPYC)."]}}